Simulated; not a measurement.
{"formula": "CeCuOS", "space_group": "P4/nmm", "property": "band gap", "method": {"name": "HSE06, without phonons or spin–orbit coupling", "program": "dft", "known_error": "We have no test on such magnets, and in our tests on 44 magnetic insulators of 3d metals HSE06 missed the measured gap by 0.7 eV on average."}, "notes": ["The remaining notes are on the crystal's structure and ground state.", "r²SCAN leaves the 4f electron of trivalent Ce at the Fermi level, which can make an insulator a metal. A partly filled 4f shell has several states in r²SCAN, and a calculation can end in one that is up to 0.1 eV per atom above the lowest. r²SCAN binds monovalent Cu in oxides too weakly against divalent Cu and the metal, by about 0.1 eV for each Cu atom in our test against measurement. So it makes Cu₂O unstable against CuO and Cu, though the real one is stable.", "r²SCAN can choose the wrong magnetic order, or give one to a crystal that really has none."], "caution": "The crystal's structure or ground state is in some doubt; see the notes after the results.", "values": {"band_gap_eV": 2.54, "gap_type": "direct", "valence_top_at": "Z", "conduction_bottom_at": "Z", "least_direct_gap_eV": 2.54}, "structure": {"origin_choice": 2, "cell": {"a": 3.939, "c": 8.476}, "sites": [["Ce", "2c", 0.25, 0.25, 0.3522], ["Cu", "2a", 0.75, 0.25, 0], ["O", "2b", 0.75, 0.25, 0.5], ["S", "2c", 0.25, 0.25, 0.8381]], "relaxed_in": "r²SCAN", "starting_structure": "a calculated one from the Materials Project"}, "ground_state": {"method": "r²SCAN", "program": "dft", "energy_above_hull_meV_per_atom": 47, "band_gap_eV": 0.18, "magnetic_order": "ferromagnetic", "kind_of_order_is_decided_in_this_method": false}, "notes_on_the_results": {"notes": ["Both edges belong to the majority spin.", "The conduction bands are as low at Γ, to within 0.01 eV.", "The remaining notes are on the crystal's structure and ground state.", "The magnetic order is undecided, since an order that lay near or below parallel spins in rougher runs has no final run on this structure.", "A distortion to a lower symmetry shifts atoms by up to 0.02 Å, which is averaged out in the structure that is given."]}, "run_times": {"this_property": ["HSE06 single point with band energies (8 atoms, 60 k-points, bands at 9 k-points, spin-polarised): 15 min on 16 vCPUs (AMD EPYC)."]}}